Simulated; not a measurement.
{"formula": "Sc6O5N", "space_group": "C2/m", "property": "electric field gradients and quadrupole couplings", "method": {"name": "r²SCAN", "program": "dft", "known_error": "In our tests on 74 crystals, 83 quadrupole couplings of various elements lay typically 10% from the measured ones, and within 25% four times in five, though small ones can be far off."}, "notes": ["The gradients are for atoms at rest. Vzz is the tensor's principal value of largest size. A coupling is the size of eQVzz/h, for the isotope's tabulated quadrupole moment Q (Stone, IAEA, INDC(NDS)-0833, 2021). A site's number counts its element's sites in the structure's order."], "caution": "Some of these results are doubtful; see the notes after them.", "values": {"sites": {"Sc1": {"Vzz_1e21_V_per_m2": -2.63, "asymmetry": 0.01, "Vzz_axis": "along its bonds to N and O", "isotope": "45Sc", "quadrupole_coupling_size_MHz": 14.0, "highest_NQR_line_MHz": 3.0}, "Sc2": {"Vzz_1e21_V_per_m2": -2.56, "asymmetry": 0.02, "Vzz_axis": "along its bonds to N and O", "isotope": "45Sc", "quadrupole_coupling_size_MHz": 13.6, "highest_NQR_line_MHz": 2.92}, "O1": {"Vzz_1e21_V_per_m2": -0.59, "asymmetry": 0.97, "isotope": "17O", "quadrupole_coupling_size_MHz": 0.366, "highest_NQR_line_MHz": 0.097}, "O2": {"Vzz_1e21_V_per_m2": -0.4, "asymmetry": 0.09, "isotope": "17O", "quadrupole_coupling_size_MHz": 0.248, "highest_NQR_line_MHz": 0.074}, "O3": {"Vzz_1e21_V_per_m2": 0.37, "asymmetry": 0.11, "isotope": "17O", "quadrupole_coupling_size_MHz": 0.228, "highest_NQR_line_MHz": 0.068}, "N": {"Vzz_1e21_V_per_m2": 0.06, "asymmetry": 0.27, "isotope": "14N", "quadrupole_coupling_size_MHz": 0.03, "highest_NQR_line_MHz": 0.024}}}, "structure": {"cell": {"a": 5.451, "b": 9.451, "c": 5.461, "beta": 109.42}, "sites": [["Sc", "4i", 0.2546, 0, 0.7417], ["Sc", "8j", 0.2435, 0.3378, 0.7425], ["O", "2a", 0, 0, 0], ["O", "4g", 0, 0.3321, 0], ["O", "4h", 0, 0.1673, 0.5], ["N", "2d", 0, 0.5, 0.5]], "relaxed_in": "r²SCAN", "starting_structure": "a calculated one from the Alexandria database"}, "ground_state": {"method": "r²SCAN", "program": "dft", "energy_above_hull_meV_per_atom": 46, "magnetic_order": "none"}, "notes_on_the_results": {"notes": ["At O1, O2, O3 and N, a coarser mesh of k-points may change the gradient by up to a quarter, or by 0.04 × 10²¹ V/m² where it is small.", "Where the asymmetry is near 1, Vzz's sign and axis say little."]}, "run_times": {"this_property": ["r²SCAN single point with electric field gradients, 2 runs (12 atoms): 11 s (9×9×9 k-mesh) and 16 s (1,470 k-points) on 16 vCPUs (AMD EPYC)."]}}